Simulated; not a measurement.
{"step": "Al(Me-amd)(C2H5)* → Al(C2H5)* + Me-amd*", "abbreviations": {"Me-amd": "N,N'-dimethylacetamidinate, C4H9N2"}, "face": "NiAl(110)", "about": "Part of a network of reactions for the thermal atomic layer deposition of NiAl on itself. The slab was cut from the crystal at rev-vdW-DF2's lattice (a = 2.881 Å), and is 6.2 Å thick, with its lowest 50% of atoms held and Al and Ni outermost. In rev-vdW-DF2 it had the lowest surface energy of 8 endings of 5 low-index faces that aren't polar, each in its smallest cell, at chemical potentials midway between those of the film's equilibria with its two neighbouring solids. In rev-vdW-DF2's tests of this slab with Cl, CO and an adatom, a finer k-mesh than the energies' moved an energy of adsorption by up to 0.02 eV (1.2%), a wider cell (where the site was the same) by 0.01 eV (1.1%), and more held layers by 0.04 eV (2.9%), where the percentages are of those energies' mean size.", "method": "Plane-wave PAW DFT in our DFT code. rev-vdW-DF2 made the structures and vibrations, from starts that learned potentials proposed, and r²SCAN+rVV10, optB88-vdW and RPBE are single points on those structures. optB88-vdW is close kin to rev-vdW-DF2, so their agreement shows little, and RPBE has no dispersion, so it binds large fragments too weakly. A star marks what is adsorbed. Each fragment is alone in its cell on a clean face, where a film that grows is crowded and rough. Energies are electronic, with no zero-point energy unless they say so. The slab is Al32Ni32, with its lowest 32 atoms held, in a cell of 0.94 nm² by 25 Å, with a dipole correction. Its k-mesh is 2×2 shifted for structures and 3×3 for energies, which are extrapolated from a Gaussian smearing of 0.2 eV. Each energy had a search for lower electronic states. rev-vdW-DF2's also tested for a magnet, and the other methods have spin only where it found one. Wavenumbers are with the slab held still, so by the reduced mass the stretch of a bond to one of its atoms is too low, by up to about half where that atom is much the lighter. Reactants and products are each at their lowest found, and apart, from runs that aren't among those timed here. Atoms count as bonded within 1.22 times the sum of their covalent radii plus 0.1 Å, and hollows of different stacking aren't told apart.", "search": "The learned potential PET-MAD began 32 scans, and refined the lowest. Another learned potential climbed from 32 copies of the lowest tops. DFT tried 3 of the lowest paths, and a lower one may exist. Moves between sites and conformers are taken to be faster than the step. One calculator jumped between all these structures, which is the likely cause of any warning on its trajectory's energy.", "known_errors": ["Against 15 barriers of small molecules on Ru, Rh, Ir and NiAl, derived from measurements (three are those of functionals that match molecular beams, one of them RPBE), the mean absolute error was 0.41 eV (46% of the mean size) in rev-vdW-DF2, 0.50 (55%) in r²SCAN+rVV10, 0.35 (39%) in optB88-vdW and 0.16 (18%) in RPBE. On average rev-vdW-DF2 put the 7 from the gas 0.56 eV (77%) too low, the 5 splittings on the surface 0.29 eV (31%) too low and the 3 recombinations 0.28 eV (22%) too high. In rev-vdW-DF2, 29 differences between them of over 0.2 eV (0.87 on average) were 58% off, and 86% had the right sign. So rev-vdW-DF2 missed our pass mark (0.2 eV and 25%, with differences under 50% off and 85% right in sign). RPBE met it. Trends between faces are barely tested. No measured case had a halogen, a precursor or a large ligand, or was on Mo or a silicide.", "In all 26 whole reactions that were checked against tabulated enthalpies (of metal halides, carbonyls and RuO₄), all four methods put the way from the gaseous precursor to the film too far uphill, by a mean 1.6 to 1.9 eV a molecule (47% to 57% of the mean size). Their spread doesn't show this error, and how it's shared among the steps is unknown.", "A random 162 steps were searched again on PET-MAD alone, about three times as hard and from another seed. In rev-vdW-DF2 its top was over 0.1 eV lower (about 14% of a typical barrier) in 24, and that much higher in 11. Only 10 of the lower ones were converged saddles that lead to the products, and those were at most 0.5 eV lower.", "As a test of the program alone, VASP made r²SCAN+rVV10 single points on the same structures for 1099 steps of smaller fragments without spin. Its barriers differed from our DFT code's by a mean 0.004 eV (0.6% of their mean size), and by at most 0.03."], "outcome": "The top is a saddle that was converged on DFT's forces, with a negative curvature along its mode. DFT relaxations from its two sides gave the structures before and after it. Those could stop at 0.05 eV/Å, so either may be a shelf and no true minimum. It's the highest point of a path of several stages, not all of which DFT followed.", "top_above_the_reactants_eV": {"rev-vdW-DF2": 0.58, "r²SCAN+rVV10": 0.51, "optB88-vdW": 0.65, "RPBE": 0.71, "range": "0.20 eV, 33% of their mean size (0.14 eV without RPBE)"}, "reaction_energy_eV": {"rev-vdW-DF2": 0.43, "r²SCAN+rVV10": 0.4, "optB88-vdW": 0.46, "RPBE": 0.25, "range": "0.21 eV, 55% of their mean size (0.06 eV without RPBE)", "signs": "agree"}, "rates": {"about": "By transition-state theory, at kT/h over the highest in free energy of the top and the two sides, with no tunnelling, diffusion or count of equivalent paths. Where two fragments meet, a constant is per site, and is to be multiplied by both coverages. The adsorbate's atoms vibrate harmonically on a rigid slab, with imaginary modes and those under 50 cm⁻¹ raised to that, which understates the entropy of what is loosely bound.", "°C": [200, 300, 400], "forward": {"rev-vdW-DF2_zero_point_change_to_the_top_eV": 0.0, "rev-vdW-DF2_prefactor_over_the_top_at_300_°C_per_s": "5.8e+11", "log10_rate_constant_per_s": {"rev-vdW-DF2": [5.6, 6.6, 7.4], "r²SCAN+rVV10": [6.3, 7.2, 7.9], "optB88-vdW": [4.9, 6.1, 6.9], "RPBE": [4.2, 5.5, 6.4], "range": [2.1, 1.7, 1.5], "range_without_RPBE": [1.4, 1.1, 1.0]}}, "backward": {"rev-vdW-DF2_zero_point_change_to_the_top_eV": -0.01, "rev-vdW-DF2_prefactor_over_the_top_at_300_°C_per_s": "4.1e+11", "log10_rate_constant_per_s": {"rev-vdW-DF2": [10.1, 10.3, 10.5], "r²SCAN+rVV10": [10.5, 10.7, 10.8], "optB88-vdW": [9.8, 10.1, 10.3], "RPBE": [6.8, 7.6, 8.2], "range": [3.7, 3.1, 2.6], "range_without_RPBE": [0.7, 0.6, 0.5]}}}, "in_rev-vdW-DF2": {"apart": {"Al(Me-amd)(C2H5)*": "Al to 1 Al and 1 Ni; N to 1 Al", "Al(C2H5)*": "Al to 2 Al and 2 Ni", "Me-amd*": "N to 1 Al (×2)"}, "along_the_path": {"before": {"eV_against_the_top_on_the_structures_mesh": -0.5, "parting_Al1–N19_Å": 2.06, "bonded": "Al to 2 Al and 2 Ni; N to 1 Al (×2)"}, "top": {"eV_against_the_top_on_the_structures_mesh": 0.0, "parting_Al1–N19_Å": 3.62, "bonded": "Al to 2 Al and 2 Ni; N to 1 Al; N to 1 Al and 1 Ni"}, "after": {"eV_against_the_top_on_the_structures_mesh": -0.05, "parting_Al1–N19_Å": 4.21, "bonded": "Al to 2 Al and 2 Ni; N to 1 Al; N to 1 Ni"}}, "at_the_top": {"bonds_to_the_slab_Å": {"Al1–Ni(s)": [2.35, 2.36], "Al1–Al(s)": [2.75, 2.79], "N13–Al(s)": [1.95], "N19–Ni(s)": [2.06], "N19–Al(s)": [2.5]}, "own_bonds_Å": {"Al1–C2": 1.98, "C2–C5": 1.54, "C9–N13": 1.46, "N13–C14": 1.33, "C14–C15": 1.51, "C14–N19": 1.35, "N19–C20": 1.47}, "bader_charge_e": -0.01, "bader_charges_e": {"Al1": 1.49, "C2": -0.66, "C5": 0.03, "C9": 0.32, "N13": -1.37, "C14": 1.01, "C15": 0.01, "N19": -1.17, "C20": 0.3}, "work_function_eV": {"clean": 4.89, "with_it": 3.49}, "d_band_centre_of_the_bonded_atoms_when_clean_eV": -1.53, "largest_move_of_a_slab_atom_Å": 0.18, "wavenumbers_cm-1": "10i 47 50 66 84 104 112 126 131 150 195 207 213 223 225 239 265 283 290 367 429 527 558 590 601 602 808 895 924 954 971 1004 1023 1074 1087 1098 1125 1147 1156 1210 1342 1359 1362 1377 1391 1401 1411 1426 1428 1430 1443 1444 1453 1457 1510 2859 2891 2909 2910 2916 2945 2947 2948 2958 2968 2970 2982 3017 3061", "structure_Å": "Al1 0.00 0.00 1.75; C2 -0.03 0.14 3.73; H3 -0.69 -0.65 4.14; H4 0.98 -0.07 4.11; C5 -0.50 1.53 4.20; H6 0.15 2.33 3.81; H7 -1.52 1.75 3.85; H8 -0.51 1.61 5.30; C9 -1.00 -3.99 2.89; H10 -1.90 -3.96 2.26; H11 -0.91 -5.02 3.29; H12 -1.15 -3.29 3.73; N13 0.15 -3.63 2.07; C14 1.29 -3.29 2.65; C15 1.48 -3.45 4.13; H16 1.34 -2.50 4.67; H17 2.49 -3.81 4.35; H18 0.76 -4.17 4.54; N19 2.30 -2.80 1.88; C20 3.48 -2.32 2.62; H21 4.13 -3.15 2.94; H22 3.20 -1.72 3.50; H23 4.07 -1.67 1.95; Al(s) 1.78 -1.23 0.00; Al(s) -1.69 1.19 -0.06; Ni(s) -0.77 -1.15 -0.15; Ni(s) 0.88 1.14 -0.11; Al(s) -0.03 -3.57 0.13; Ni(s) 2.59 -3.54 -0.01"}}, "run_times": ["a search for a fragment's poses with the learned potential PET-MAD (87 atoms): 644 s on 16 vCPUs (AMD EPYC).", "a search for a step's saddles with the learned potential PET-MAD (87 atoms): 1,325 s on 16 vCPUs (AMD EPYC).", "rev-vdW-DF2 search for a saddle and its ends in our DFT code, with the learned potential PET-MAD choosing the steps, 2 runs (87 atoms): 506 to 3,882 s each on 16 vCPUs (Intel Xeon).", "rev-vdW-DF2 relaxation of a slab in our DFT code (64 atoms): 23 s on 16 vCPUs (AMD EPYC).", "rev-vdW-DF2 single point on a slab in our DFT code, with a search for lower electronic states, 3 runs (64 to 87 atoms): 12 to 248 s each on 16 vCPUs (AMD EPYC, Intel Xeon).", "r²SCAN+rVV10 single point on a slab in our DFT code, with a search for lower electronic states, 2 runs (64 to 87 atoms): 68 to 112 s each on 16 vCPUs (AMD EPYC).", "optB88-vdW single point on a slab in our DFT code, with a search for lower electronic states, 2 runs (64 to 87 atoms): 25 to 54 s each on 16 vCPUs (AMD EPYC, Intel Xeon).", "RPBE single point on a slab in our DFT code, with a search for lower electronic states, 2 runs (64 to 87 atoms): 17 to 22 s each on 16 vCPUs (AMD EPYC).", "searches for saddles and their ends with a learned potential, and not DFT (87 atoms): 9 s on one shared H100.", "rev-vdW-DF2 force constants of an adsorbate by finite differences in our DFT code, 4 runs (87 atoms): 289 to 1,268 s each on 16 vCPUs (AMD EPYC, Intel Xeon)."]}